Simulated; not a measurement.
{"formula": "TlPuGeO5", "space_group": "P-1", "property": "refractive index and optical absorption", "method": {"name": "r²SCAN by independent particles, moved to HSE06's gap, without excitons, local fields, phonons or spin–orbit coupling", "program": "dft", "known_error": "We have no test on magnets, and in our tests on 54 other crystals with direct gaps over 1.2 eV, it missed the refractive index measured below the gap by 3% on average."}, "notes": ["Spin–orbit coupling, which is left out, splits a partly filled f shell, and may change the gap and this spectrum markedly.", "The onsets share the error of HSE06's gap. We have no test on such magnets, and in our tests on four magnetic dioxides of actinides HSE06 missed the measured gap by 0.3 eV on average.", "Coordinates of k are in the reciprocal axes of the conventional cell.", "The remaining notes are on the crystal's structure and ground state.", "A partly filled 5f shell has several states in r²SCAN, and a calculation can end in one that is up to 0.1 eV per atom above the lowest, with another gap and another ranking of the magnetic orders. An order of the 5f electrons can distort a crystal far more here than it really does: in our tests it strained a cubic one by 3.5%.", "r²SCAN puts the filled 5f levels of plutonium too high and the empty ones too low, so the real gap may be much wider than r²SCAN's, as it was by 1.5 to 2 eV in our tests of three dioxides.", "r²SCAN can choose the wrong magnetic order, or give one to a crystal that really has none."], "caution": "Some of these results are doubtful; see the notes after them.", "structure": {"cell": {"a": 5.853, "b": 6.227, "c": 7.822, "alpha": 111.79, "beta": 99.17, "gamma": 105.53}, "sites": [["Tl", "2i", 0.3524, 0.6688, 0.1939], ["Pu", "1a", 0, 0, 0], ["Pu", "1b", 0, 0, 0.5], ["Ge", "2i", 0.3151, 0.6783, 0.6969], ["O", "2i", 0.0183, 0.1348, 0.7834], ["O", "2i", 0.0942, 0.7018, 0.8291], ["O", "2i", 0.2602, 0.3638, 0.5628], ["O", "2i", 0.2912, 0.8449, 0.5604], ["O", "2i", 0.3884, 0.1921, 0.1363]], "relaxed_in": "r²SCAN", "starting_structure": "a calculated one from the Alexandria database"}, "values": {"refractive_index_at_long_wavelengths": 2.27, "electronic_permittivity": 5.13, "refractive_index_at_589_nm": 2.59, "refractive_index_at_589_nm_by_polarisation": {"at 5° from a": 2.45, "at 17° from b": 2.56, "nearly perpendicular to the ab plane": 2.76}, "birefringence_at_long_wavelengths": 0.155, "birefringence_at_589_nm": 0.31, "abbe_number": null, "onset_of_direct_absorption_at_1_per_μm_eV": 2.04, "onset_above_band_gap_eV": 0.25, "onset_of_direct_absorption_at_10_per_μm_eV": 2.6, "direct_absorption_at_589_nm_per_μm": 2.1, "efficiency_of_an_ideal_solar_cell_0.5_μm_thick_by_direct_absorption_percent": 18.8}, "ground_state": {"method": "r²SCAN", "program": "dft", "energy_above_hull_meV_per_atom": 92, "magnetic_order": "ferromagnetic"}, "notes_on_the_results": {"notes": ["Every transition is moved up by 0.99 eV, which makes the least direct gap 1.98 eV, as in HSE06. The band gap in HSE06 is 1.79 eV, and without phonons nothing is absorbed between the two.", "The transition across r²SCAN's least direct gap, at the zone-boundary point k = (0.5, 0, 0), is forbidden or nearly so: its Kane energy 2|p|²/m is under 0.01 eV. No transition at that point up to 3.0 eV higher has a mean Kane energy of 1 eV.", "Some polarisation reaches 1 per μm at 2.01 eV, and at 2.13 eV all of them do, a spread of 0.12 eV. The first polarisation lies at 50° from b and the last at 33° from a, 77° apart.", "Up to 9 eV, the mean ε₂, smoothed by 0.1 eV, has peaks of 2.4 at 3.0 eV, 5.3 at 6.2 eV, 5.0 at 7.0 eV and 5.0 at 7.9 eV.", "Light of 589 nm lies above the direct gap, so the index there is the real part of a complex one, which we haven't tested and which can change fast with the wavelength. The mean index rises by 0.1318 from 656 to 486 nm, for an Abbe number of 12.1, which doesn't count, since the crystal absorbs at or near those wavelengths.", "Sunlight (AM1.5G) offers 19.9 mA/cm² above the band gap of 1.79 eV, of which a film 500 nm thick on a mirror, with no reflection at its front, absorbs 13.8 by direct transitions. With only the radiative loss of a perfect absorber with that gap, a film's efficiency would be 18.8%. That is as uncertain as the absorption near the edge.", "The shift exceeds the gap that it corrects, so the strength of the absorption near the edge is uncertain. Where that absorption is strong, the index is uncertain too, even at long wavelengths. In a magnet one shift for all transitions is crude, and those within an ion's own shell, which colour many such crystals, are missing. With Tl and Pu, spin–orbit coupling could lower the edge by anything from almost nothing to about 1.2 eV, and no value from this spectrum is corrected for that. If p, d or f levels of Tl and Pu form a band edge, spin–orbit coupling mixes them, which can brighten a weak or forbidden transition, though not one that parity forbids, and can shrink the spread between polarisations. r²SCAN misplaces the f levels of Pu, so the transitions from or to them are unreliable.", "The remaining notes are on the crystal's structure and ground state.", "The crystal's relaxation began in space group C2/c with 16 atoms in the primitive cell, and didn't keep that symmetry.", "The ground state's moments on plutonium are the spins alone, without the orbital moments that spin–orbit coupling brings. The real moments on plutonium, and their order, may be quite different, or they may vanish."]}, "run_times": {"this_property": ["HSE06 single point with band energies, 3 runs (16 atoms, 36 k-points, spin-polarised): from 15 min (bands at 2 k-points) to 18 min (bands at 7 k-points) on 16 vCPUs (Intel Xeon), summing to 49 min.", "PBEsol+U single point, 2 runs (16 atoms, 12 k-points, spin-polarised): 19 to 48 s each on 4 vCPUs (Intel Xeon).", "PBEsol+U search for the lowest filling of the orbitals (16 atoms, 12 k-points, spin-polarised, light settings): 1.7 min on 4 vCPUs (Intel Xeon).", "r²SCAN single point with independent-particle optics, 2 runs (16 atoms, 175 k-points, spin-polarised): 2.4 min (1 k-point for the optics, 46 empty bands) and 21 min (76 empty bands, k·p interpolation between the k-points) on 16 vCPUs (Intel Xeon).", "Together these used 19 vCPU-hours."]}}